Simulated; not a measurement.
{"formula": "MgCd5P2Cl6", "space_group": "P-3m1", "property": "orbital make-up of the electronic states", "method": {"name": "r²SCAN+rVV10, with Löwdin's projections of the states", "program": "our DFT code", "known_error": "In our tests on 61 crystals, our DFT code and VASP agreed within 0.05 eV on a centre and 1 point on a share nine times in ten, but another choice of orbitals often changes a share by 10 to 60% of itself, and typically moves a centre by 0.1 eV, or by 0.3 for an early metal's d and 0.7 for a metal's p."}, "notes": ["Our DFT code projects the states on free atoms' orbitals, made orthogonal by Löwdin's method, and our own script averages over energy, so counts and shares are approximate.", "A shell's centre is the mean energy of the middle 80% of its filled states, over all its element's atoms, and its marks are the means around their 10% and 90% points. Its count includes its share of the bonds, so a formally empty shell has one too.", "In our tests against measurement (in arXiv:1505.05245 and arXiv:2007.11150), r²SCAN put the d states of Zn and Cd 1.6 to 3.2 eV too high.", "Energies are from the valence-band top, and states are counted down to −17 eV. A shell may have gaps between its marks, so its centre is a mean and needn't be a level. Weight in a distant band can pull a mark far out, and the centre too.", "The shares of the highest filled and the lowest empty state are means over any states that are degenerate with them. Those within 0.3 eV can differ, since a flatter band nearby can outweigh that state.", "The remaining notes are on the crystal's structure and ground state.", "The gap in r²SCAN+rVV10 is typically 20 to 30% too narrow, by our tests."], "caution": "Some of these results are doubtful; see the notes after them.", "values": {"filled_shells": {"Cd 4d": {"electrons_per_atom": 10.0, "centre_eV": -7.28, "lower_mark_eV": -7.7, "upper_mark_eV": -6.8}, "P 3p": {"electrons_per_atom": 4.6, "centre_eV": -0.86, "lower_mark_eV": -4.5, "upper_mark_eV": 0.0}, "Cl 3p": {"electrons_per_atom": 5.7, "centre_eV": -2.64, "lower_mark_eV": -4.1, "upper_mark_eV": -1.3}}, "shares_within_0.3_eV_of_the_valence_band_top_percent": {"P 3p": 72, "Cl 3p": 17, "Cd 4d": 3, "the rest": 9}, "shares_within_0.3_eV_of_the_conduction_band_bottom_percent": {"Cl 3p": 7, "P 3p": 3, "Cd 4d": 1, "the rest": 90}, "shares_of_the_highest_filled_state_percent": {"P 3p": 85, "Cl 3p": 9, "Cd 4d": 2, "the rest": 3}, "shares_of_the_lowest_empty_state_percent": {"Cl 3p": 5, "Cd 4d": 1, "the rest": 94}}, "structure": {"cell": {"a": 7.522, "c": 7.109}, "sites": [["Mg", "1a", 0, 0, 0], ["Cd", "2d", "1/3", "2/3", 0.0035], ["Cd", "3f", 0.5, 0, 0.5], ["P", "2d", "1/3", "2/3", 0.348], ["Cl", "6i", 0.1641, 0.8359, 0.8072]], "relaxed_in": "r²SCAN+rVV10", "starting_structure": "a calculated one, made by putting other elements into a structure from the Materials Project or the Crystallography Open Database and relaxing it with the learned potential PET-OMat"}, "ground_state": {"method": "r²SCAN+rVV10", "program": "our DFT code", "energy_above_hull_meV_per_atom": 13, "magnetic_order": "none"}, "notes_on_the_results": {"notes": ["The rest of the states lies in shells that aren't named, such as most elements' outer s, or in no orbital, as between the atoms. At the conduction-band bottom it is so large that the named shells are a poor description. Most metals' empty p shells aren't projected on, so their neighbours' counts and shares take in part of that weight."]}, "run_times": {"this_property": ["Our DFT code, r²SCAN+rVV10 single point with density of states (14 atoms, 4×4×4 k-mesh, 648-point k-mesh for the density of states): 31 s on 16 vCPUs (Intel Xeon)."]}}